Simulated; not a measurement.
{"formula": "Ca4Pd3Si", "space_group": "Pmm2", "property": "electric field gradients and quadrupole couplings", "method": {"name": "r²SCAN", "program": "our DFT code", "known_error": "In our tests on 74 crystals, 83 quadrupole couplings of various elements lay typically 10% from the measured ones, and within 25% four times in five, though small ones can be far off."}, "notes": ["The gradients are for atoms at rest. Vzz is the tensor's principal value of largest size. A coupling is the size of eQVzz/h, for the isotope's tabulated quadrupole moment Q (Stone, IAEA, INDC(NDS)-0833, 2021). A site's number counts its element's sites in the structure's order."], "caution": "Some of these results are doubtful; see the notes after them.", "values": {"sites": {"Ca1": {"Vzz_1e21_V_per_m2": -0.96, "asymmetry": 0.74, "Vzz_axis": "along c (towards a neighbouring Pd)", "isotope": "43Ca", "quadrupole_coupling_size_MHz": 0.948, "highest_NQR_line_MHz": 0.191}, "Ca2": {"Vzz_1e21_V_per_m2": 2.37, "asymmetry": 0.33, "Vzz_axis": "along b", "isotope": "43Ca", "quadrupole_coupling_size_MHz": 2.34, "highest_NQR_line_MHz": 0.496}, "Ca3": {"Vzz_1e21_V_per_m2": -1.92, "asymmetry": 0.88, "Vzz_axis": "along a", "isotope": "43Ca", "quadrupole_coupling_size_MHz": 1.9, "highest_NQR_line_MHz": 0.373}, "Ca4": {"Vzz_1e21_V_per_m2": -1.44, "asymmetry": 0.84, "Vzz_axis": "along a", "isotope": "43Ca", "quadrupole_coupling_size_MHz": 1.42, "highest_NQR_line_MHz": 0.282}, "Pd1": {"Vzz_1e21_V_per_m2": 6.2, "asymmetry": 0.36, "isotope": "105Pd", "quadrupole_coupling_size_MHz": 98.9, "highest_NQR_line_MHz": 29.0}, "Pd2": {"Vzz_1e21_V_per_m2": 5.91, "asymmetry": 0.33, "isotope": "105Pd", "quadrupole_coupling_size_MHz": 94.2, "highest_NQR_line_MHz": 27.7}, "Pd3": {"Vzz_1e21_V_per_m2": -12.6, "asymmetry": 0.27, "isotope": "105Pd", "quadrupole_coupling_size_MHz": 200, "highest_NQR_line_MHz": 59.3}, "Si": {"Vzz_1e21_V_per_m2": 0.9, "asymmetry": 0.78}}}, "structure": {"cell": {"a": 4.187, "b": 4.264, "c": 10.823}, "sites": [["Ca", "1a", 0, 0, 0], ["Ca", "1b", 0, 0.5, 0.2937], ["Ca", "1c", 0.5, 0, 0.5111], ["Ca", "1d", 0.5, 0.5, 0.7845], ["Pd", "1a", 0, 0, 0.724], ["Pd", "1b", 0, 0.5, 0.5679], ["Pd", "1c", 0.5, 0, 0.1954], ["Si", "1d", 0.5, 0.5, 0.0934]], "relaxed_in": "r²SCAN", "starting_structure": "a guess, made by putting other elements into a known structure and scaling its cell"}, "ground_state": {"method": "r²SCAN", "program": "our DFT code", "energy_above_hull_meV_per_atom": 80, "magnetic_order": "none"}, "notes_on_the_results": {"notes": ["The gradient at Pd1, Pd2 and Pd3 is what is left of large parts that cancel. In our repeats of gradients over 0.3 × 10²¹ V/m² that passed our other checks, our DFT code's and VASP's sizes differed by over a quarter at 3 of 36 sites of Pd and 12 of 55 of Pt.", "At Pd1, Pd2, Pd3 and Si, a coarser mesh of k-points may change the gradient by up to a quarter, or by 0.04 × 10²¹ V/m² where it is small.", "Where the asymmetry is near 1, Vzz's sign and axis say little."]}, "run_times": {"this_property": ["Our DFT code, r²SCAN single point with electric field gradients, 2 runs (8 atoms): 17 s (968 k-points) and 39 s (2,100 k-points) on 16 vCPUs (AMD EPYC)."]}}